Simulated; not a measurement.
{"formula": "AgPaCl6", "space_group": "C2/m", "property": "one free layer's structure and bands, and the energy to peel it off the crystal", "method": {"name": "r²SCAN+rVV10, with HSE06 for the gap that is marked so", "program": "dft", "known_error": "In our tests its exfoliation energies lay within the wide scatter of measurements for three crystals and 35% under the one measurement for a fourth, the gaps of 11 monolayers were on average a fifth narrower than tunnelling spectra give on a substrate (which itself narrows them), and the ionisation energies of three dichalcogenides were within 0.15 eV of the usual values on a substrate, so that with the narrow gaps their affinities came out 0.4 to 0.6 eV too large, while wide-gap BN's ionisation energy was 1.5 eV too small. Those tests were all without HSE06."}, "notes": ["Here k is in the reciprocal vectors of the layer's cell.", "The layer's other figures leave out spin–orbit coupling.", "The shortest contact between the crystal's layers is Cl–Cl.", "The layer was relaxed with about 14 Å of vacuum between its images, keeping its symmetry, and wasn't tested for distortions or unstable vibrations. Its cell is converged to about 0.3% by its stress, with any steps made between relaxations in fixed cells.", "The space group and the ground state are the bulk crystal's, as are the sizes of the errors in the later notes, though their warnings about the method hold for the layer too.", "The remaining notes are on the crystal's structure and ground state.", "Few compounds of Pa have been made, so a missing competing phase is likelier than usual.", "Where empty 5f levels set the gap, that in r²SCAN+rVV10 can be far narrower than a hybrid functional's, and we haven't tested it against measurement.", "With spin–orbit coupling a gap in r²SCAN+rVV10 is usually too narrow, so it needn't be nearer the real one than the gap without."], "caution": "Some of these results are doubtful; see the notes after them.", "values": {"exfoliation_energy_meV_per_Å2": 12.9, "exfoliation_energy_meV_per_atom": 64, "layer_band_gap_eV": 1.68, "layer_gap_is_direct": null, "layer_least_direct_gap_eV": 1.68, "layer_least_direct_gap_at": "k = (0.5, −0.5)", "layer_band_gap_hse06_eV": 3.08, "layer_band_gap_with_spin_orbit_eV": 1.51, "layer_ionisation_energy_eV": 7.09, "layer_electron_affinity_eV": 5.41, "layer_magnetic_order": "none", "layer_thickness_between_outermost_nuclei_Å": 3.7, "layer_strain_when_freed_percent": {"least": -0.7, "greatest": 0.7}, "layer_spacing_in_the_crystal_Å": 5.51, "shortest_contact_between_layers_Å": 3.67}, "structure": {"free_layer": {"layer_group_in_its_standard_setting": "cmmm", "cell": {"a": 6.5, "b": 6.5, "gamma": 109.92}, "columns": ["element", "x", "y", "height_Å"], "atoms": [["Ag", 0.0, 0.0, 0.0], ["Pa", 0.5, 0.5, 0.0], ["Cl", 0.261, 0.261, -1.85], ["Cl", 0.739, 0.739, -1.85], ["Cl", 0.2615, 0.7385, 0.0], ["Cl", 0.7385, 0.2615, 0.0], ["Cl", 0.261, 0.261, 1.85], ["Cl", 0.739, 0.739, 1.85]], "relaxed_in": "r²SCAN+rVV10"}, "bulk_crystal": {"cell": {"a": 6.542, "b": 11.027, "c": 6.459, "beta": 109.96}, "sites": [["Ag", "2a", 0, 0, 0], ["Pa", "2d", 0, 0.5, 0.5], ["Cl", "4i", 0.2562, 0, 0.7328], ["Cl", "8j", 0.2342, 0.3327, 0.7456]], "relaxed_in": "r²SCAN+rVV10", "starting_structure": "a calculated one from the Open Quantum Materials Database"}}, "ground_state": {"method": "r²SCAN+rVV10", "program": "dft", "energy_above_hull_meV_per_atom": 0, "magnetic_order": "none"}, "notes_on_the_results": {"notes": ["The layer's gap comes out indirect, with its valence top at Γ and its conduction bottom at k = (0.5, −0.5), but by under 0.1 eV, too little for the method to settle.", "In HSE06, by the DFT code, at the same positions and without spin–orbit coupling, the layer's gap is 3.08 eV, direct or nearly so. The crystal's gap in HSE06 is 2.98 eV.", "In the DFT code's r²SCAN+rVV10, the layer's gap is 1.51 eV with spin–orbit coupling and 1.68 eV without."]}, "run_times": {"this_property": ["r²SCAN+rVV10 single point, 8 runs (8 atoms): from 7 s to 17 s (both of those: 16 k-points, cell with vacuum) on 4 vCPUs (AMD EPYC), summing to 88 s.", "r²SCAN+rVV10 relaxation in a fixed cell, 5 runs (8 atoms, 16 k-points, cell with vacuum, 4 steps): 8 to 11 s each on 16 vCPUs (AMD EPYC), summing to 48 s.", "r²SCAN+rVV10 single point with band energies, 2 runs (8 atoms, 16 k-points, bands at 34 k-points, cell with vacuum): 9 to 10 s each on 16 vCPUs.", "r²SCAN+rVV10 single point with band energies, 2 runs (8 atoms, 16 k-points, bands at 16 k-points, cell with vacuum): 11 to 17 s each on 4 vCPUs (AMD EPYC).", "HSE06 single point with band energies (8 atoms, 16 k-points, bands at 1 k-point, cell with vacuum): 72 s on 32 vCPUs (AMD EPYC).", "HSE06 single point with band energies (8 atoms, 36 k-points, bands at 2 k-points): 37 s on 16 vCPUs (AMD EPYC).", "r²SCAN+rVV10+SOC single point with band energies, 2 runs (8 atoms, 12 k-points, cell with vacuum): 12 s (bands at 11 k-points) and 17 s (with a search for the band edges over many further k-points) on 16 vCPUs (AMD EPYC).", "Together these used 82 vCPU-minutes."]}}